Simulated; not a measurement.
{"formula": "FeSbO2", "space_group": "R-3m", "property": "a calculation that gave no result", "of": {"calculation": "the phonons' Boltzmann equation", "settings": {"functional": "r2SCAN+U", "temperature": 300, "grain": 100}}, "method": {"name": "the phonons' Boltzmann equation, for the crystal as relaxed in r²SCAN+U (U = 2.5 eV on Fe)", "program": "dft"}, "notes": ["The remaining notes are on the crystal's structure and ground state.", "A non-collinear magnetic order, of which none was calculated, may be lower.", "r²SCAN+U can choose the wrong magnetic order, or give one to a crystal that really has none."], "caution": "Some of these results are doubtful; see the notes after them.", "structure": {"cell": {"a": 3.149, "c": 19.231}, "sites": [["Fe", "3a", 0, 0, 0], ["Sb", "3b", 0, 0, 0.5], ["O", "6c", 0, 0, 0.3866]], "relaxed_in": "r²SCAN+U (U = 2.5 eV on Fe)", "starting_structure": "a calculated one from the Alexandria database"}, "ground_state": {"method": "r²SCAN+U", "program": "dft", "energy_above_hull_meV_per_atom": 191, "magnetic_order": "antiferromagnetic"}, "notes_on_the_results": {"notes": ["Those differ slightly, which adds to the error of any difference between the runs, and can by itself fail a check.", "The conductivity isn't settled, since the fitted force constants miss the harmonic forces by 24.7%, where the limit is 5%. That is a failure of the fit, which in a magnet or a metal can come of the electrons changing their state as the atoms move.", "The remaining notes are on the crystal's structure and ground state.", "The crystal comes out as a metal with its U, which suits insulators: a U favours moments, and an order of charges or orbitals that would open a gap can be missed."]}, "run_times": {"this_calculation": ["Drawing of randomly displaced supercells: 1 s on 4 vCPUs (AMD EPYC).", "r²SCAN+U single point, 59 runs (spin-polarised): from 2.4 min (24 atoms, 50 k-points) to 19 min (40 atoms, 105 k-points) on 16 vCPUs, summing to 8.3 h.", "r²SCAN+U single point, 2 runs (spin-polarised): 2.0 min (24 atoms, 147 k-points) and 9.0 min (32 atoms, 126 k-points) on 32 vCPUs.", "r²SCAN+U single point, 7 runs (spin-polarised): from 7.0 min (24 atoms, 50 k-points) to 34 min (40 atoms, 105 k-points) on 16 vCPUs (AMD EPYC), summing to 2.3 h.", "r²SCAN+U single point, 14 runs (spin-polarised): from 12 min (32 atoms, 126 k-points) to 46 min (40 atoms, 99 k-points) on 32 vCPUs, summing to 6.4 h.", "r²SCAN+U single point, with its SCF unconverged, 13 runs (spin-polarised): from 11 min (24 atoms, 165 k-points) to 39 min (40 atoms, 99 k-points) on 16 vCPUs (AMD EPYC), summing to 5.8 h.", "phono3py, harmonic phonons, after a fit of force constants to given forces (4 atoms, 3,969 q-points): 9 s on 16 vCPUs (AMD EPYC).", "Together these used 474 vCPU-hours."]}}